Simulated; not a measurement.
{"formula": "BaAg2Ga2", "space_group": "P4/nmm", "property": "Bader charges", "method": {"name": "r²SCAN, with Bader's analysis of the density", "program": "our DFT code", "known_error": "In our tests on over 100 crystals, our DFT code's and VASP's mean charges of an element differed by 0.01 e in the median, and by about 0.3 e at most, in perchlorates, where our DFT code's match a calculation with all the electrons."}, "notes": ["Sites are numbered by element in the order of the structure's list, and are given only where an element's atoms differ by 0.05 e or more.", "A Bader charge is not an oxidation state: in a salt it's usually smaller, and in an alloy it also counts how the atoms share the space.", "Our own script averages the atoms' charges, and gives any maximum of the density on a bond between two like atoms of a non-metal or metalloid to those atoms.", "Electrons between the atoms, as in an electride, count as an atom's unless the density has a maximum there."], "caution": "The crystal's structure or ground state is in some doubt; see the notes after the results.", "values": {"mean_charges_e": {"Ba": 1.28, "Ag": -0.58, "Ga": -0.06}, "charges_of_unlike_sites_e": {"Ag1": -0.5, "Ag2": -0.66}, "mean_basin_volumes_Å3": {"Ba": 26.8, "Ag": 24.4, "Ga": 21.0}}, "structure": {"origin_choice": 2, "cell": {"a": 4.72, "c": 10.554}, "sites": [["Ba", "2c", 0.25, 0.25, 0.2524], ["Ag", "2a", 0.75, 0.25, 0], ["Ag", "2c", 0.25, 0.25, 0.6277], ["Ga", "2b", 0.75, 0.25, 0.5], ["Ga", "2c", 0.25, 0.25, 0.8839]], "relaxed_in": "r²SCAN", "starting_structure": "a calculated one from the Open Quantum Materials Database"}, "ground_state": {"method": "r²SCAN", "program": "our DFT code", "energy_above_hull_meV_per_atom": 58, "magnetic_order": "none"}, "notes_on_the_results": {"notes": ["The remaining notes are on the crystal's structure and ground state.", "Another structure of this formula, one from OQMD in space group I4/mmm, lies 29 meV per atom below the crystal."]}, "run_times": {"this_property": ["Our DFT code, r²SCAN single point with Bader charges (10 atoms, 384 k-points): 28 s on 4 vCPUs (AMD EPYC)."]}}